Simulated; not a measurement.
{"fragment": "CH3C(CH)NC(CH2)NC(CH2)CH3", "formula": "C8H11N2", "face": "η₂-CuAl(001)", "about": "Part of a network of reactions for the thermal atomic layer deposition of CuAl on itself. The slab was cut from the crystal at rev-vdW-DF2's lattice (a = 12.064, b = 4.085, c = 6.914 Å), and is 11.3 Å thick, with its lowest 70% of atoms held and Al and Cu outermost. That cell is monoclinic, with β = 124.9°. In rev-vdW-DF2 it had the lowest surface energy of 43 endings of 6 low-index faces that aren't polar, each in its smallest cell, at chemical potentials midway between those of the film's equilibria with its two neighbouring solids. In rev-vdW-DF2's tests of this slab with Cl, CO and an adatom, a finer k-mesh than the energies' moved an energy of adsorption by up to 0.02 eV (1.6%), a wider cell (where the site was the same) by 0.01 eV (1.1%), and more held layers by 0.05 eV (3.6%), where the percentages are of those energies' mean size. The film is taken to be this form of the crystal, though it may grow in another, or be amorphous.", "method": "Plane-wave PAW DFT. rev-vdW-DF2 made the structures and vibrations, from starts that learned potentials proposed, and r²SCAN+rVV10, optB88-vdW and RPBE are single points on those structures. optB88-vdW is close kin to rev-vdW-DF2, so their agreement shows little, and RPBE has no dispersion, so it binds large fragments too weakly. A star marks what is adsorbed. Each fragment is alone in its cell on a clean face, where a film that grows is crowded and rough. Energies are electronic, with no zero-point energy unless they say so. The slab is Al72Cu66, with its lowest 96 atoms held, in a cell of 1.48 nm² by 30 Å, with a dipole correction. Its k-mesh is 2×2 shifted for structures and 3×3 shifted for energies, which are extrapolated from a Gaussian smearing of 0.2 eV. Each energy had a search for lower electronic states. rev-vdW-DF2's also tested for a magnet, and the other methods have spin only where it found one. Free molecules and solids were relaxed in rev-vdW-DF2 too, in cells and meshes of their own, and each method has one cutoff for them and the slab. Atoms count as bonded within 1.22 times the sum of their covalent radii plus 0.1 Å, and hollows of different stacking aren't told apart. Wavenumbers are with the slab held still, so by the reduced mass the stretch of a bond to one of its atoms is too low, by up to about half where that atom is much the lighter.", "search": "The learned potential PET-MAD relaxed 112 starts, which were made by docking it at random sites. It then tried 96 changes to the lowest. Another learned potential relaxed 144 more starts. DFT relaxed 4 of the proposed structures.", "known_errors": ["Against 9 binding energies of H, O and small molecules on Ru, Rh and Ir, derived from measurements, the mean absolute error was 0.33 eV (29% of the mean size) in rev-vdW-DF2, 0.49 (43%) in r²SCAN+rVV10, 0.33 (29%) in optB88-vdW and 0.29 (25%) in RPBE. In rev-vdW-DF2, all of them were too strong. RPBE's error is mostly that of NH₃ and two alkanes, which it binds too weakly or not at all. In rev-vdW-DF2, 7 differences between them of over 0.2 eV (0.61 on average) were 25% off, and 100% had the right sign. So rev-vdW-DF2 missed our pass mark (0.2 eV and 25%, with differences under 50% off and 85% right in sign). Trends between faces are barely tested. No measured case had a halogen, a precursor or a large ligand, or was on Mo or a compound.", "A random 75 early fragments were searched again, about three times as hard and from another seed. In rev-vdW-DF2 that found a state over 0.1 eV lower (3% of a mean formation energy) in 6 of them, by at most 0.8 eV. The larger ones among them had had about 50 to 65 starts on PET-MAD, where later ones have 112."], "first_starts_that_became_something_else_on_PET-MAD": {"cyclo[C(CH2)(NC(CH2)(CH3))CHC(CH3)N]*": 2, "cyclo[C(CH2)N(C(CH2)(CH3))CHC(CH3)N]*": 2, "cyclo[C(NC(CH2)(CH3))CH2N(C(CH)(CH3))]*": 1, "cyclo[C(CH2)NC(CH3)CH2CHC(CH3)N]*": 1, "others": 5}, "formation_energy_eV": {"reaction": "8 CH4(g) + 2 NH3(g) → CH3C(CH)NC(CH2)NC(CH2)CH3* + 13.5 H2(g)", "rev-vdW-DF2": 7.11, "r²SCAN+rVV10": 8.24, "optB88-vdW": 6.79, "RPBE": 10.22, "range": "3.43 eV, 42% of their mean size (1.45 eV without RPBE)", "signs": "agree"}, "in_rev-vdW-DF2": {"bonded": "C to 1 Al and 1 Cu; N to 1 Al (×2); C to 1 Al", "bonds_to_the_slab_Å": {"C1–Cu(s)": [2.04], "C1–Al(s)": [2.1], "N8–Al(s)": [1.95], "N13–Al(s)": [2.0], "C15–Al(s)": [2.13]}, "own_bonds_Å": {"C1–C3": 1.41, "C3–C4": 1.51, "C3–N8": 1.37, "N8–C9": 1.4, "C9–C10": 1.35, "C9–N13": 1.44, "N13–C14": 1.34, "C14–C15": 1.43, "C14–C18": 1.5}, "bader_charge_e": -2.16, "bader_charges_e": {"C1": -0.71, "C3": 0.43, "C4": 0.02, "N8": -1.38, "C9": 0.65, "C10": -0.06, "N13": -1.37, "C14": 0.53, "C15": -0.5, "C18": 0.01}, "work_function_eV": {"clean": 4.1, "with_it": 3.49}, "d_band_centre_of_the_bonded_atoms_when_clean_eV": -3.42, "largest_move_of_a_slab_atom_Å": 0.43, "poses_and_their_eV_above_it_on_the_structures_mesh": [["C to 1 Al and 1 Cu; N to 1 Al (×2); C to 1 Al", 0.0], ["C to 1 Al (×2); N to 1 Al (×2)", 0.02]], "structure_Å": "C1 0.00 0.00 1.69; H2 0.70 -0.46 2.40; C3 -1.10 0.58 2.36; C4 -1.34 0.18 3.80; H5 -0.38 0.01 4.29; H6 -1.92 0.92 4.35; H7 -1.90 -0.78 3.85; N8 -1.87 1.54 1.78; C9 -3.16 1.90 2.23; C10 -4.08 1.05 2.73; H11 -3.86 -0.01 2.89; H12 -5.06 1.42 3.03; N13 -3.58 3.23 1.88; C14 -3.04 4.28 2.49; C15 -3.43 5.62 2.15; H16 -4.48 5.72 1.87; H17 -3.10 6.38 2.86; C18 -1.89 4.10 3.45; H19 -0.96 3.98 2.87; H20 -2.02 3.21 4.07; H21 -1.78 4.98 4.09; Cu(s) 0.82 0.89 0.04; Al(s) 0.01 -1.48 0.19; Al(s) -1.26 2.31 0.09; Al(s) -4.66 3.28 0.19; Al(s) -2.59 6.14 0.26"}, "run_times": ["a search for a fragment's poses with the learned potential PET-MAD (159 atoms): 1,225 s on 16 vCPUs (AMD EPYC).", "relaxations with a learned potential, and not DFT (159 atoms): 40 s on one shared H100.", "rev-vdW-DF2 relaxation of a slab, 5 runs (138 to 159 atoms): 83 to 504 s each on 16 vCPUs (AMD EPYC, Intel Xeon).", "rev-vdW-DF2 single point on a slab, with a search for lower electronic states, 4 runs (138 to 159 atoms): 58 to 1,647 s each on 16 vCPUs (AMD EPYC, Intel Xeon).", "r²SCAN+rVV10 single point on a slab, with a search for lower electronic states, 2 runs (138 to 159 atoms): 311 to 571 s each on 16 vCPUs (AMD EPYC, Intel Xeon).", "optB88-vdW single point on a slab, with a search for lower electronic states, 2 runs (138 to 159 atoms): 99 to 238 s each on 16 vCPUs (AMD EPYC, Intel Xeon).", "RPBE single point on a slab, with a search for lower electronic states, 2 runs (138 to 159 atoms): 120 to 166 s each on 16 vCPUs (Intel Xeon).", "rev-vdW-DF2 force constants of an adsorbate by finite differences in the DFT code, 4 runs (159 atoms): 874 to 3,090 s each on 16 vCPUs (AMD EPYC, Intel Xeon)."]}